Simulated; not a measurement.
{"formula": "La2SeS", "space_group": "Pmmn", "property": "band gap", "method": {"name": "HSE06, without phonons or spin–orbit coupling", "program": "dft", "known_error": "In our tests HSE06 closed several narrow gaps, of up to 0.3 eV, and an optical one of 0.75 eV. A zero can also be false where the real crystal has a lower symmetry."}, "notes": ["The calculation keeps the crystal's symmetry, so it could miss a gap that needs orbitals or charges to order, or atoms to pair."], "structure": {"origin_choice": 2, "cell": {"a": 4.211, "b": 5.979, "c": 8.473}, "sites": [["La", "2a", 0.25, 0.25, 0.1149], ["La", "2a", 0.25, 0.25, 0.6366], ["Se", "2b", 0.25, 0.75, 0.6244], ["S", "2b", 0.25, 0.75, 0.1242]], "relaxed_in": "r²SCAN+rVV10", "starting_structure": "a calculated one from the Alexandria database"}, "values": {"band_gap_eV": 0.0}, "ground_state": {"method": "r²SCAN+rVV10", "program": "dft", "energy_above_hull_meV_per_atom": 9, "band_gap_eV": 0.0, "magnetic_order": "none"}, "notes_on_the_results": {"notes": ["The remaining notes are on the crystal's structure and ground state.", "The crystal lies 9 meV per atom above another structure of this formula, one from Alexandria in space group R-3m."]}, "run_times": {"this_property": ["HSE06 single point with band energies (8 atoms, 108 k-points, bands at 10 k-points): 32 s on 16 vCPUs (AMD EPYC)."]}}